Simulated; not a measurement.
{"title": "A matched pair for the selective deposition of HfO₂: Hf(NMe₂)₄, with pyridine as the inhibitor, on oxidised W and on HfO₂", "precursor": "Hf(NMe₂)₄ [tetrakis(dimethylamido)hafnium]", "inhibitor": "pyridine", "series": ["Selective deposition: Hf(NMe₂)₄ [tetrakis(dimethylamido)hafnium], after pyridine, on two surfaces. The first is each member in turn, and the second is amorphous HfO₂ with 6.7 OH per nm²", "Selective deposition: Hf(NMe₂)₄ [tetrakis(dimethylamido)hafnium], after each inhibitor, on two surfaces. The first is amorphous WO₃ with 4.1 OH per nm² (a model of tungsten's native oxide), and the second is amorphous HfO₂ with 6.7 OH per nm²"], "method": "Plane-wave PAW DFT, on periodic slabs. Learned potentials quenched any glass and proposed the poses and paths, and r²SCAN+rVV10 refined the lowest, so it gives the structures, bond lengths and charges. The other functionals' energies are single points on those structures, with hybrids only where the slab has a gap. A lower pose or path may exist, and only a few sorts of first reaction were searched. On a layer those were up to three sorts at what is left of the surface, and one attack on the inhibitor.", "known_errors": "Such calculations failed our test of whether they predict a measured selectivity. A kinetic rule, which we fixed beforehand, turned their energies into a call of growth on one surface, on the other, or with no selectivity. It was right for 22 of 50 published cases (44%), where always saying “no selectivity” is right for 25. Of the 25 selective cases it got 6 and had 3 backwards, and it called 9 of the other 25 selective. Where all the functionals agreed it was right for 19 of 38. On 24 further cases it got 11, as does that same guess. This tests the slabs, the energies and that rule together, and says nothing of any one energy's accuracy. The simpler comparisons of rates that are given here weren't tested themselves, and neither they nor the methods' agreement should be read as a forecast of whether or where a film grows. Each surface is one small, ideal patch, which is taken to stay as it is. A rate is that of the most reactive site that was found, however scarce, so a face with few such sites can seem as reactive as one with many. Steps, grain boundaries, dirt, later reactions, the precursor's decomposition in the gas and the growth of nuclei are left out, so a ratio of first steps' rates isn't a film's selectivity. This method's transition states missed our check against measurements: r²SCAN+rVV10 put 18 of 19, mostly of small molecules on silicon and metals, lower against the gas than experiments do, and was off by 0.38 eV on average (76% of their mean size, or 3.7 decades in a rate at 250 °C), and rev-vdW-DF2 by 0.30 eV (59%). A second check judged r²SCAN+rVV10's mean errors by pass marks that we fixed beforehand. Its measurements are mostly of small molecules, and its desorptions mostly of weakly bound ones, near 200 K. The 55 free-energy barriers to desorption from metals were 22% off, mostly too high, which passes, but is no better than guessing one value for all (rev-vdW-DF2 was 30% off, mostly too low, and misses). Without Au and Ag r²SCAN+rVV10's error is 32%, which would miss. The 31 on bare oxides and graphite were 18% off, which passes (rev-vdW-DF2 was 29% off, and misses). The 20 prefactors of desorption were 1.5 decades off, mostly too high, which only just passes, but is no better than guessing one value for all. The 16 free-energy barriers to a first reaction on metals were 26% off, mostly too low, which misses (rev-vdW-DF2 was 26% off, mostly too low, and misses). The 14 free-energy barriers to a layer's decomposition on metals were 51% off, mostly too high, which misses, and is no better than guessing one value for all (rev-vdW-DF2 was 50% off, and misses). The worst was four times too high, in a perfect layer that left its fragments no free site, and 3 more layers gave no value. The 10 chances that a precursor reacts at a collision were 4.2 decades off, too high in 8, which misses, and is no better than guessing one value for all (rev-vdW-DF2 was 4.0 decades off, too high in 8, and misses). About half of those references are our estimates from the dose that saturates a face, whereas the calculation is for its best site. The 12 chances that H₂ or CH₄ reacts at a collision with a metal were 1.6 decades off, too high in 12, which passes (rev-vdW-DF2 was 1.0 decades off, too high in 10, and passes). The 43 full layers' densities were 27% off, which misses. On metals the outcome was right for 42 of 43 molecules that react on heating, and 18 of 27 that leave whole, which misses. Another 5 of its slowest cases hadn't ended. No rate was checked for a precursor of Mo, Ru or Hf, on a native oxide, or for any precursor on a layer.", "definitions": "Energies are electronic ones, in eV, with no zero-point term. A binding energy, a top and a reaction energy count from the surface and the molecule apart, and are negative where they lie lower. A reaction's top is its highest saddle, or what stands in for one, and its products may lie higher still. Its barrier is that top above the whole molecule's bound state, as it's given. No barrier was searched between that state and the gas or a path's start, so the desorption barrier is taken as the binding's size. A reaction's values are those of the site where its path was followed, and its product may lie lower at another. A table of the fastest reaction's rates takes each method's own fastest at each temperature. But on a layer each reaction's way in from the gas was followed too, and gives the top where it's the harder step. A star marks what is bound to the surface, and ·H a molecule or ligand that has taken up a hydrogen.", "rates": {"about": "Rates are by transition-state theory, from each named method's energies on r²SCAN+rVV10's structures, with a value for each temperature. The spread is the range of the methods' logarithms. rev-vdW-DF2 and optB88-vdW are close kin, so their agreement shows little. Gases are ideal, with their translation, rigid rotation, symmetry number and spin. Calculated vibrations are r²SCAN+rVV10's harmonic ones, of the whole molecule and of the surface's light atoms that it engages. A small imaginary one counts as real, and any under 50 cm⁻¹ is raised to that. Estimated vibrations come from a rule of ours, which turns a gas's rigid motions into soft vibrations and is fitted to calculated ones, so their prefactors are only typical ones. On 919 calculated states, most of them outside that fit, it misses the free energy's thermal part by 12% on average (about 13-fold in a rate at 280 °C), and by far more with bulky ligands, so it's shifted to match a like calculated state where there is one. Every site is taken to cover 0.2 nm², to match the calculated one, to ignore its neighbours and to trap each molecule that strikes it while it's empty. Desorption follows from that by detailed balance. “At once” marks a constant over kT/h, about 10¹³ s⁻¹, where this theory fails and no spread is given. A reaction's rate is how fast an unreacted site is converted for good, if that were its only reaction. A product can fall back until its by-product leaves, or until a further step uses it up, which is assumed to take a second. Only the time that a site spends unreacted is counted, so a rate can exceed that step's. A reaction with no barrier, whose product lies below the bound molecule, is taken straight from the gas, with no wait as that molecule, so its rate is an upper limit. The rate includes the wait for a molecule, so it can't exceed the collisions, and methods that all reach that limit may still differ on the barrier. Tunnelling, other conformers and a weakly bound molecule's free gliding are left out, so the spread isn't the whole error. These are single steps on an ideal face, and not rates of growth.", "celsius": [150, 250, 350], "pressures_Pa": {"precursor": 10, "inhibitor": 100}}, "surfaces": {"oxidised W": {"is": "amorphous WO₃ with 4.1 OH per nm² (a model of tungsten's native oxide)", "note": "This is one patch of 1.5 nm² of one glass, whose sites differ from each other and from other patches'. All of its W is W(VI), where a real native oxide has lower oxides and the metal beneath it, which can take or give electrons.", "slab's_band_edges_from_the_vacuum_eV": {"r²SCAN+rVV10": {"highest_filled": -8.19, "lowest_empty": -5.36}, "HSE06-D3(BJ)": {"highest_filled": -8.97, "lowest_empty": -5.14}}}, "HfO₂": {"is": "amorphous HfO₂ with 6.7 OH per nm²", "note": "This is one patch of 1.2 nm² of one glass, whose sites differ from each other and from other patches'.", "slab's_band_edges_from_the_vacuum_eV": {"r²SCAN+rVV10": {"highest_filled": -5.69, "lowest_empty": -1.4}, "HSE06-D3(BJ)": {"highest_filled": -6.39, "lowest_empty": -1.07}}}}, "precursor_on_the_clean_surfaces": {"oxidised W": {"cell": "1.46 nm², 105 atoms before the gas, 1×1 k-points and 540 eV", "doubts": ["Some of these results are doubtful; see the notes after them."], "whole_molecule": {"held_by": "1 bond between its Hf and the face's O and 1 bond between its N and the face's W", "shortest_distances_Å": {"its Hf to the face's O": 2.21, "its N to the face's W": 2.15}, "its_most_stretched_bond": "Hf–N, by 12%", "bader_charge_of_the_bound_molecule_e": 0.33, "binding_energy_eV": {"r²SCAN+rVV10": -1.95, "rev-vdW-DF2": -1.63, "optB88-vdW": -2.04, "HSE06-D3(BJ)": -1.67, "spread": "0.41 eV (21%)"}, "vibrations": "calculated", "desorption": {"log10_rate_constant_per_second": {"r²SCAN+rVV10": [0.3, 4.4, 7.1], "rev-vdW-DF2": [4.1, 7.5, 9.7], "optB88-vdW": [-0.8, 3.5, 6.4], "HSE06-D3(BJ)": [3.7, 7.1, 9.5], "spread": [4.9, 4.0, 3.3]}}}, "fastest_reaction_by_r²SCAN+rVV10_at_250_C": {"equation": "Hf(NMe₂)₄ → HfC₈H₂₄N₄(H₂)*, with what it took from the face in brackets", "doubts": ["Some of these results are doubtful; see the notes after them."], "sort": "a reaction in which the face's O–H bond parts", "bader_charge_of_the_gas's_atoms_at_its_end_e": 0.83, "reaction_energy_eV": {"r²SCAN+rVV10": -3.5, "rev-vdW-DF2": -3.1, "optB88-vdW": -3.56, "HSE06-D3(BJ)": -3.72, "ωB97M-V": -3.63, "spread": "0.62 eV (18%)"}, "vibrations": "calculated", "notes_on_the_results": {"doubts": ["No barrier was found on the path to its product, so its rate is an upper limit."]}}, "log10_rate_of_the_fastest_reaction_per_site_per_second": {"r²SCAN+rVV10": [4.1, 4.1, 4.0], "rev-vdW-DF2": [4.1, 4.1, 3.7], "optB88-vdW": [4.1, 4.1, 4.0], "HSE06-D3(BJ)": [4.1, 4.1, 4.0], "spread": [0.0, 0.0, 0.3]}, "other_reactions": [{"equation": "Hf(NMe₂)₄ → Hf(NMe₂)₃* + NMe₂*", "doubts": ["Some of these results are doubtful; see the notes after them."], "r²SCAN+rVV10": {"reaction_energy_eV": -2.1}, "notes_on_the_results": {"doubts": ["At 250 °C its product mostly falls back.", "Another proposed path, which might be lower, came to nothing in DFT."]}}, {"equation": "O–H* + Hf(NMe₂)₄ → O–Hf(NMe₂)₃* + HNMe₂, with further changes of bonds", "doubts": ["Some of these results are doubtful; see the notes after them."], "notes_on_the_results": {"doubts": ["Its top is a constrained structure, and no saddle.", "A neighbouring proton served, and at the path's end its group hasn't got the reacting group's own in return.", "Bonds other than its own changed too, and the energies include that."]}}], "notes_on_the_results": {"doubts": ["D3's coefficients for W switch near these structures, by a step of about 0.13 eV for each such atom, so HSE06-D3(BJ)'s values are less sure."]}}, "HfO₂": {"cell": "1.19 nm², 105 atoms before the gas, 1×1 k-points and 540 eV", "doubts": ["Some of these results are doubtful; see the notes after them."], "whole_molecule": {"held_by": "1 bond between its Hf and the face's O, 1 bond between its N and the face's Hf and 1 hydrogen bond between its N and the face's H", "shortest_distances_Å": {"its Hf to the face's O": 2.13, "its N to the face's Hf": 2.33, "its N to the face's H": 1.88}, "its_most_stretched_bond": "Hf–N, by 11%", "bader_charge_of_the_bound_molecule_e": 0.07, "binding_energy_eV": {"r²SCAN+rVV10": -2.19, "rev-vdW-DF2": -1.83, "optB88-vdW": -2.14, "HSE06-D3(BJ)": -2.18, "ωB97M-V": -2.24, "spread": "0.41 eV (19%)"}, "vibrations": "calculated", "desorption": {"log10_rate_constant_per_second": {"r²SCAN+rVV10": [-2.5, 2.2, 5.5], "rev-vdW-DF2": [1.7, 5.7, 8.3], "optB88-vdW": [-1.9, 2.7, 5.9], "HSE06-D3(BJ)": [-2.4, 2.3, 5.5], "ωB97M-V": [-3.2, 1.7, 5.0], "spread": [4.9, 4.0, 3.3]}}}, "fastest_reaction_by_r²SCAN+rVV10_at_250_C": {"equation": "O–H* + Hf(NMe₂)₄ → O–Hf(NMe₂)₃* + HNMe₂", "doubts": ["Some of these results are doubtful; see the notes after them."], "sort": "exchange of its NMe₂ with the face's O–H", "lengths_at_its_top_Å": {"O–H, parting": 1.1, "H–N, forming": 1.5, "Hf–O, forming": 2.56}, "barrier_eV": {"r²SCAN+rVV10": 0.13, "rev-vdW-DF2": 0.16, "optB88-vdW": 0.12, "HSE06-D3(BJ)": 0.13, "ωB97M-V": 0.11, "spread": "0.05 eV (38%)"}, "desorption_barrier_of_the_by_product_eV": {"r²SCAN+rVV10": 1.08, "rev-vdW-DF2": 0.94, "optB88-vdW": 1.08, "HSE06-D3(BJ)": 0.92, "ωB97M-V": 1.17, "spread": "0.25 eV (23%)"}, "vibrations": "calculated and estimated", "notes_on_the_results": {"doubts": ["Another proposed path, which might be lower, came to nothing in DFT."]}}, "log10_rate_of_the_fastest_reaction_per_site_per_second": {"r²SCAN+rVV10": [4.1, 4.1, 4.0], "rev-vdW-DF2": [4.1, 4.1, 3.9], "optB88-vdW": [4.1, 4.1, 4.0], "HSE06-D3(BJ)": [4.1, 4.1, 4.0], "ωB97M-V": [4.1, 4.1, 4.0], "spread": [0.0, 0.0, 0.1]}, "other_reactions": [{"equation": "Hf(NMe₂)₄ → HfC₈H₂₄N₄(H)*, with what it took from the face in brackets", "no_result": "DFT followed it, but its top, its product or its rate was unsound, so its values are left out. As calculated it wasn't clearly faster than those that are given, though it might be."}, {"equation": "Hf(NMe₂)₄ → Hf(NMe₂)₃* + NMe₂*", "no_result": "DFT followed it, but its top, its product or its rate was unsound, so its values are left out. As calculated it wasn't clearly faster than those that are given, though it might be."}], "notes_on_the_results": {"doubts": ["The face has rearranged under the bound molecule, in that 1 of its Hf–O bonds parted. The binding includes that, and no barrier to it was searched for."]}}}, "inhibitor_on_the_clean_surfaces": {"oxidised W": {"cell": "1.46 nm², 105 atoms before the gas, 1×1 k-points and 540 eV", "doubts": ["Some of these results are doubtful; see the notes after them."], "whole_molecule": {"held_by": "1 bond between its N and the face's W", "shortest_distances_Å": {"its N to the face's W": 2.36}, "bader_charge_of_the_bound_molecule_e": 0.14, "binding_energy_eV": {"r²SCAN+rVV10": -1.22, "rev-vdW-DF2": -1.1, "optB88-vdW": -1.28, "HSE06-D3(BJ)": -1.22, "ωB97M-V": -1.17, "spread": "0.18 eV (15%)"}, "vibrations": "calculated", "desorption": {"log10_prefactor_per_second_at_250_C": 17.3, "log10_rate_constant_per_second": {"r²SCAN+rVV10": [4.4, 6.9, 8.6], "rev-vdW-DF2": [5.8, 8.0, 9.5], "optB88-vdW": [3.7, 6.3, 8.1], "HSE06-D3(BJ)": [4.4, 6.9, 8.5], "ωB97M-V": [5.1, 7.4, 9.0], "spread": [2.1, 1.7, 1.4]}}}, "fastest_reaction_by_r²SCAN+rVV10_at_250_C": {"equation": "pyridine → C₅H₅N(H)*, with what it took from the face in brackets", "doubts": ["Some of these results are doubtful; see the notes after them."], "sort": "a reaction in which the face's O–H bond parts", "bader_charge_of_the_gas's_atoms_at_its_end_e": 0.37, "reaction_energy_eV": {"r²SCAN+rVV10": -1.39, "rev-vdW-DF2": -1.32, "optB88-vdW": -1.47, "HSE06-D3(BJ)": -1.48, "ωB97M-V": -1.41, "spread": "0.16 eV (12%)"}, "vibrations": "calculated", "notes_on_the_results": {"doubts": ["No barrier was found on the path to its product. By r²SCAN+rVV10 at 250 °C its product mostly falls back, so its rate rests on the assumed further step, and would be higher if that is quicker."]}}, "log10_rate_of_the_fastest_reaction_per_site_per_second": {"r²SCAN+rVV10": [3.4, 0.5, -1.4], "rev-vdW-DF2": [2.5, -0.2, -2.0], "optB88-vdW": [4.3, 1.3, -0.7], "HSE06-D3(BJ)": [4.4, 1.4, -0.6], "ωB97M-V": [3.7, 0.8, -1.2], "spread": [1.9, 1.6, 1.4]}, "other_reactions": [{"equation": "pyridine → C₅H₄N* + H*, by C–H scission", "doubts": ["Some of these results are doubtful; see the notes after them."], "r²SCAN+rVV10": {"top_eV": 1.5, "reaction_energy_eV": 0.41}, "notes_on_the_results": {"doubts": ["At 250 °C its product mostly falls back.", "Another proposed path, which might be lower, came to nothing in DFT."]}}], "notes_on_the_results": {"doubts": ["D3's coefficients for W switch near these structures, by a step of about 0.13 eV for each such atom, so HSE06-D3(BJ)'s values are less sure."]}}, "HfO₂": {"cell": "1.19 nm², 105 atoms before the gas, 1×1 k-points and 540 eV", "whole_molecule": {"held_by": "1 bond between its N and the face's Hf", "shortest_distances_Å": {"its N to the face's Hf": 2.52}, "bader_charge_of_the_bound_molecule_e": 0.04, "binding_energy_eV": {"r²SCAN+rVV10": -1.37, "rev-vdW-DF2": -1.19, "optB88-vdW": -1.4, "HSE06-D3(BJ)": -1.48, "ωB97M-V": -1.47, "spread": "0.29 eV (21%)"}, "vibrations": "calculated", "desorption": {"log10_prefactor_per_second_at_250_C": 17.0, "log10_rate_constant_per_second": {"r²SCAN+rVV10": [2.2, 5.1, 7.0], "rev-vdW-DF2": [4.3, 6.8, 8.4], "optB88-vdW": [1.8, 4.7, 6.7], "HSE06-D3(BJ)": [0.9, 4.0, 6.1], "ωB97M-V": [1.0, 4.1, 6.2], "spread": [3.4, 2.8, 2.3]}}}, "reactions": "None was found, of the sorts that are searched."}}, "inhibitor_layers": {"oxidised W": {"form": "a layer of C₅H₆N from pyridine, in place of some of the face's H (pyridine + H* → C₅H₆N*)", "doubts": ["Some of these results are doubtful; see the notes after them."], "molecules_in_the_cell": 2, "molecules_per_nm2": 1.4, "height_Å": 3.0, "hydrogen_bonds": {"its N–H to the face's O": {"for_each_molecule": 1.0, "mean_Å": 1.51}}, "share_of_the_face_hidden_from_above": 0.38, "widest_opening_from_above_Å": 6.6, "widest_opening_with_one_missing_Å": 8.2, "face's_protons_left_in_the_cell": {"O–H": 4}, "energy_of_adding_the_first_eV": {"r²SCAN+rVV10": -1.38, "rev-vdW-DF2": -1.32, "optB88-vdW": -1.51, "HSE06-D3(BJ)": -1.32, "ωB97M-V": -1.32, "spread": "0.19 eV (14%)"}, "notes_on_the_results": {"doubts": ["By r²SCAN+rVV10 this form wouldn't be taken up in 100 s at 100 Pa and then stay for a second, between 100 and 300 °C, so the layer may not form.", "The layer that we call full hides 38% of the face, not counting the face's own groups, and has an opening 6.6 Å wide. One more molecule can be added, and only our criterion on its energy stops the layer there.", "D3's coefficients for W switch near these structures, by a step of about 0.13 eV for each such atom, so HSE06-D3(BJ)'s values are less sure."]}}, "HfO₂": {"form": "a layer of whole pyridine molecules (pyridine → pyridine*)", "doubts": ["Some of these results are doubtful; see the notes after them."], "molecules_in_the_cell": 2, "molecules_per_nm2": 1.7, "height_Å": 3.2, "bonds_to_the_face": {"N–Hf": {"for_each_molecule": 1.0, "mean_Å": 2.47}}, "share_of_the_face_hidden_from_above": 0.38, "widest_opening_from_above_Å": 7.4, "widest_opening_with_one_missing_Å": 9.1, "face's_protons_left_in_the_cell": {"O–H": 8}, "energy_of_adding_the_first_eV": {"r²SCAN+rVV10": -1.37, "rev-vdW-DF2": -1.19, "optB88-vdW": -1.4, "HSE06-D3(BJ)": -1.48, "ωB97M-V": -1.47, "spread": "0.29 eV (21%)"}, "notes_on_the_results": {"doubts": ["By r²SCAN+rVV10 this form wouldn't be taken up in 100 s at 100 Pa and then stay for a second, between 100 and 300 °C, so the layer may not form.", "The layer that we call full hides 38% of the face, not counting the face's own groups, and has an opening 7.4 Å wide. One more molecule can be added, and only our criterion on its energy stops the layer there."]}}}, "precursor_on_a_full_layer": {"oxidised W": "It wasn't calculated, since this layer isn't shown to stay at any of these temperatures, by any of the methods.", "HfO₂": "It wasn't calculated, since this layer isn't shown to stay at any of these temperatures, by any of the methods."}, "precursor_on_a_layer_with_one_molecule_missing": {"oxidised W": "It wasn't calculated, since this layer isn't shown to stay at any of these temperatures, by any of the methods.", "HfO₂": "It wasn't calculated, since this layer isn't shown to stay at any of these temperatures, by any of the methods."}, "comparison": {"about": "These are calculated steps on ideal slabs, and no forecast of whether or where a film grows, even where the methods agree. A rule that we built on such steps called 22 of 50 published cases of selective deposition rightly (44%), where always saying “no selectivity” gets 25. What follows comes from the same states as the rates above. The precursor's uptake is how often an empty site gains it for at least a second. Where the bound molecule stays that long, every collision is assumed to count, less any that a calculated saddle before that state turns back. Otherwise it's the collisions times the chance of its likeliest reaction that leaves its central atom there. It has a range where a product can fall back or carry that atom off, or where the whole molecule, if it ignored its neighbours, would fill most sites but leaves within a second, as the further step that uses that state up takes a second or no time. Where r²SCAN+rVV10 has a by-product leave within that second, its calculated exit is the further step, and gives no range. By our own criterion the inhibitor stays where a lone molecule takes the layer's form within 100 s at 100 Pa, and then can't return to the gas within a second. A form that loses an H to a metal, or an acidic one to a bare metallic nitride's N or a metal's adsorbed O (whose hop to the metal is assumed), stays instead unless it's over 0.2 eV uphill in free energy, with that H adsorbed or gone as H₂ at 0.1 Pa, and always where we lack the H's energy. The layer is then taken to be complete, unless heat removes one of its molecules, or takes one over the top of a scission on a metal (other than a β hydrogen's), within a second, which may only thin it, and the precursor then has no rate. Nor has it where a form that wouldn't last crosses such a top, or loses one of two fragments other than H, sooner than it returns to the gas. Otherwise, where no form stays the surface is taken to be clean, though a few molecules may still break there, and where only another form does, whose layer wasn't calculated, the precursor has no rate. A layer is full by our own cut-off on what a further molecule gains, and a missing molecule's site is as it was before the inhibitor came. Further bonds, cross-links and reactions of a molecule's leftover ligands are left out, and only a few sorts of loss were searched. A form that has given off a by-product is assumed not to return, though on a hydroxylated oxide it might, by taking a neighbouring OH's proton.", "the_inhibitor's_fate": {"oxidised W": {"r²SCAN+rVV10": ["doesn't stay", "doesn't stay", "doesn't stay"], "rev-vdW-DF2": ["doesn't stay", "doesn't stay", "doesn't stay"], "optB88-vdW": ["doesn't stay", "doesn't stay", "doesn't stay"], "HSE06-D3(BJ)": ["doesn't stay", "doesn't stay", "doesn't stay"], "ωB97M-V": ["doesn't stay", "doesn't stay", "doesn't stay"]}, "HfO₂": {"r²SCAN+rVV10": ["doesn't stay", "doesn't stay", "doesn't stay"], "rev-vdW-DF2": ["doesn't stay", "doesn't stay", "doesn't stay"], "optB88-vdW": ["doesn't stay", "doesn't stay", "doesn't stay"], "HSE06-D3(BJ)": ["doesn't stay", "doesn't stay", "doesn't stay"], "ωB97M-V": ["doesn't stay", "doesn't stay", "doesn't stay"]}}, "log10_of_the_precursor's_uptake_on_oxidised W_over_that_on_HfO₂": {"without the inhibitor": {"r²SCAN+rVV10": [0.0, 0.0, 0.0], "rev-vdW-DF2": [0.0, 0.0, -0.2], "optB88-vdW": [0.0, 0.0, 0.0], "HSE06-D3(BJ)": [0.0, 0.0, 0.0], "spread": [0.0, 0.0, 0.2]}}, "at_250_C": {"the inhibitor": "By r²SCAN+rVV10, on oxidised W the inhibitor doesn't stay, and on HfO₂ it doesn't stay.", "without the inhibitor": "By r²SCAN+rVV10, on oxidised W the precursor is taken up by reacting (Hf(NMe₂)₄ → HfC₈H₂₄N₄(H₂)*, with what it took from the face in brackets), at about 10^4 s⁻¹. On oxidised W DFT didn't search for a barrier on the way to that path's start, so the rate may be too high. On HfO₂ the precursor is taken up by reacting (O–H* + Hf(NMe₂)₄ → O–Hf(NMe₂)₃* + HNMe₂), at about 10^4 s⁻¹. Its calculated uptake is within tenfold on the two by all 4 methods. It's over 1 s⁻¹ on both by all 4 methods."}}}